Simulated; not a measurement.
{"formula": "CuB2O4", "space_group": "I-42d", "property": "the electronic and static permittivities, Born charges and optical vibrations at Γ", "method": {"name": "the dielectric response, starting from the crystal as relaxed in r²SCAN+D3", "program": "our DFT code", "run_in": "r²SCAN+D3, with HSE06's ε∞", "as_run": ["Our DFT code calculated the vibrations at Γ and the Born charges in r²SCAN+D3, from the forces and the Berry phases with atoms moved, for the relaxed crystal, in its magnetic order and averaged over that order's domains. Perturbation theory here doesn't take that functional with spin, so the electronic permittivity is HSE06's, on the same structure. In our tests HSE06's electronic permittivity was 5% below the measured one in MnO, and 7 to 25% below PBEsol+U's in four oxides."], "by_quantity": ["birefringence: HSE06, on the structure from r²SCAN+D3, of the electrons alone, at long wavelengths; in size", "electronic permittivity: HSE06, on the structure from r²SCAN+D3", "refractive index: HSE06, on the structure from r²SCAN+D3, of the electrons alone, at long wavelengths"], "in_general": "Perturbation theory gives the electronic permittivity and, except in most magnets, the Born charges. Where it can't take the ground state's functional, another stands in. Harmonic vibrations give the ions' part. Against measurements, r²SCAN's electronic permittivity was typically 5% off (HSE06's 2%), at worst 31% high or 66% low, and the top frequency 3%. Across 120 crystals, r²SCAN's static permittivity was typically 4% off below 20, and 21% above. Our DFT code gives the electrons' response and force constants. A repeat uses VASP. Our own scripts take slopes where runs give only forces or Berry phases, impose symmetry and sum rules, find the modes, and apply Gonze and Lee's formulas."}, "notes": ["Our DFT code calculated the vibrations at Γ and the Born charges in r²SCAN+D3, from the forces and the Berry phases with atoms moved, for the relaxed crystal, in its magnetic order and averaged over that order's domains. Perturbation theory here doesn't take that functional with spin, so the electronic permittivity is HSE06's, on the same structure. In our tests HSE06's electronic permittivity was 5% below the measured one in MnO, and 7 to 25% below PBEsol+U's in four oxides."], "values": {"electronic_permittivity": "3.15 (in HSE06, on the structure from r²SCAN+D3)", "static_permittivity": 5.8, "refractive_index": "1.774 (in HSE06, on the structure from r²SCAN+D3)", "birefringence": "0.024 (in HSE06, on the structure from r²SCAN+D3)", "lowest_optical_vibration_at_Γ_in_cm⁻¹": "110 (in r²SCAN+D3)", "highest_vibration_at_Γ_without_the_longitudinal_shift_in_cm⁻¹": "1203 (in r²SCAN+D3)", "highest_vibration_at_Γ_with_the_longitudinal_shift_in_cm⁻¹": 1229}, "structure": {"cell": {"a": 11.459, "c": 5.61}, "sites": [["Cu", "4a", 0, 0, 0], ["Cu", "8d", 0.4181, 0.25, 0.125], ["B", "8d", 0.9993, 0.25, 0.125], ["B", "16e", 0.1477, 0.6849, 0.4474], ["O", "8d", 0.2528, 0.25, 0.125], ["O", "8d", 0.5835, 0.25, 0.125], ["O", "16e", 0.0699, 0.6585, 0.2443], ["O", "16e", 0.0737, 0.1878, 0.2983]], "relaxed_in": "r²SCAN+D3", "starting_structure": "a measured one from the Crystallography Open Database"}, "notes_on_the_results": {"notes": ["Electronic permittivity ε∞, with the ions held: 3.17 in the plane of a and b and 3.09 along c, with a mean of 3.15. Well below the gap and above the vibrations, the mean gives a refractive index of 1.774, and the birefringence is 0.024, with the lower index for a field along c.", "Born charges in e, as means over directions, with their range over an element's sites: Cu +1.90 to +1.92, B +2.46 to +2.49, O −1.76 to −1.65.", "Static permittivity, with the ions free and the cell held: 5.77 in the plane of a and b and 5.93 along c, with a mean of 5.82. Of the 2.67 that the ions add to the mean, 0.31 comes from the vibration at 992 cm⁻¹ (kinetic energy 79% B and 21% O), 0.28 from that at 937 cm⁻¹ (53% O and 47% B) and 0.26 from that at 304 cm⁻¹ (59% O and 34% Cu). The lowest vibration that adds 0.1 or more is at 211 cm⁻¹ (58% O, 29% Cu and 13% B), and adds 0.10. The polar vibrations' mean frequency, weighted by what each adds and taken over inverse squares, is 434 cm⁻¹. That leaves out those under 211 cm⁻¹, which together add only 0.01.", "Optical vibrations at Γ, without the longitudinal shift, run from 110 to 1203 cm⁻¹, and number 123. The lowest one's kinetic energy is 73% Cu and 22% O, and the highest one's 79% B and 21% O. With the field that a long polar wave brings, the highest frequency in any direction is 1229 cm⁻¹, and that vibration's kinetic energy is 66% B and 33% O.", "For comparison, the crystal was relaxed again and calculated wholly in PBEsol, with a U of 7 eV on Cu, without dispersion forces. Its volume there is 1.0% larger. That gives a mean electronic permittivity of 3.83 and a static one of 6.55, with the lowest vibration at 106 cm⁻¹."]}, "run_times": {"this_calculation": ["Our DFT code, r²SCAN+D3 finite-difference Γ-point phonons with their ground state (42 atoms, 81 k-points, spin-polarised): 72 min on 16 vCPUs (Intel Xeon).", "Our DFT code, r²SCAN+D3 single point with Berry-phase polarisation, 65 runs (42 atoms, 7×7×7 k-mesh, spin-polarised): 7.2 to 50 min each on 16 vCPUs, summing to 22 h.", "Our DFT code, HSE06 single point (42 atoms, 24 k-points, spin-polarised): 1.9 min on 16 vCPUs (AMD EPYC).", "Our DFT code, HSE06 DFPT permittivity and Born charges with their ground state (42 atoms, 24 k-points, spin-polarised): 18 min on 32 vCPUs (AMD EPYC).", "Our DFT code, PBEsol+U single point, 2 runs (42 atoms, 24 k-points, spin-polarised): 21 to 27 s each on 4 vCPUs (Intel Xeon).", "Our DFT code, PBEsol+U single point (42 atoms, 160 k-points, spin-polarised): 28 s on 16 vCPUs (AMD EPYC).", "Our DFT code, PBEsol+U search for the lowest filling of the orbitals (42 atoms, 3×3×3 k-mesh, spin-polarised, light settings): 48 s on 4 vCPUs (Intel Xeon).", "Our DFT code, PBEsol+U relaxation (42 atoms, 24 k-points, spin-polarised, 5 steps): 20 s on 16 vCPUs (AMD EPYC).", "Our DFT code, PBEsol+U single point with band energies, 2 runs (42 atoms, 160 k-points, spin-polarised): 25 s (bands at 12 k-points) and 42 s (bands at 37 k-points) on 16 vCPUs (AMD EPYC).", "Our DFT code, PBEsol+U DFPT Γ-point phonons, permittivity and Born charges with their ground state (42 atoms, 45 k-points, 96-point k-mesh for the field's response in a reduced basis, spin-polarised): 84 min on 16 vCPUs (AMD EPYC).", "Together these used 397 vCPU-hours."]}}